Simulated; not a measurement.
{"formula": "Rb3AgMg2Cl8", "space_group": "P-3m1", "property": "electric field gradients and quadrupole couplings", "method": {"name": "r²SCAN+rVV10", "program": "dft", "known_error": "In our tests on 74 crystals, 83 quadrupole couplings of various elements lay typically 10% from the measured ones, and within 25% four times in five, though small ones can be far off."}, "notes": ["The gradients are for atoms at rest. Vzz is the tensor's principal value of largest size. A coupling is the size of eQVzz/h, for the isotope's tabulated quadrupole moment Q (Stone, IAEA, INDC(NDS)-0833, 2021). A site's number counts its element's sites in the structure's order.", "The remaining notes are on the crystal's structure and ground state.", "r²SCAN+rVV10 puts Cu's and Ag's filled d levels too high, so such a compound's gap is typically 1 to 2 eV too narrow, and can close."], "values": {"sites": {"Rb1": {"Vzz_1e21_V_per_m2": -3.36, "asymmetry": 0.0, "isotope": "87Rb", "quadrupole_coupling_size_MHz": 10.8, "highest_NQR_line_MHz": 5.42}, "Rb2": {"Vzz_1e21_V_per_m2": -2.93, "asymmetry": 0.0, "isotope": "87Rb", "quadrupole_coupling_size_MHz": 9.46, "highest_NQR_line_MHz": 4.73}, "Ag": {"Vzz_1e21_V_per_m2": -2.52, "asymmetry": 0.0}, "Mg": {"Vzz_1e21_V_per_m2": -1.3, "asymmetry": 0.0, "isotope": "25Mg", "quadrupole_coupling_size_MHz": 6.24, "highest_NQR_line_MHz": 1.87}, "Cl1": {"Vzz_1e21_V_per_m2": 5.05, "asymmetry": 0.0, "Vzz_axis": "along c (towards a neighbouring Mg)", "isotope": "35Cl", "quadrupole_coupling_size_MHz": 9.97, "highest_NQR_line_MHz": 4.98}, "Cl2": {"Vzz_1e21_V_per_m2": 6.88, "asymmetry": 0.09, "Vzz_axis": "at 15° to its shortest bond (to Mg)", "isotope": "35Cl", "quadrupole_coupling_size_MHz": 13.6, "highest_NQR_line_MHz": 6.8}}}, "structure": {"cell": {"a": 7.16, "c": 9.204}, "sites": [["Rb", "1a", 0, 0, 0], ["Rb", "2d", "1/3", "2/3", 0.3877], ["Ag", "1b", 0, 0, 0.5], ["Mg", "2d", "1/3", "2/3", 0.8035], ["Cl", "2d", "1/3", "2/3", 0.0504], ["Cl", "6i", 0.165, 0.835, 0.6908]], "relaxed_in": "r²SCAN+rVV10", "starting_structure": "a calculated one from the Alexandria database"}, "ground_state": {"method": "r²SCAN+rVV10", "program": "dft", "energy_above_hull_meV_per_atom": 71, "magnetic_order": "none"}, "notes_on_the_results": {"notes": ["By Löwdin's projections, Cl1's p orbital along the axis of Vzz holds 1.87 electrons, and the two across it 1.96 each on average; Cl2's p orbital along the axis of Vzz holds 1.86 electrons, and the two across it 1.95 each on average. These counts move charge from anions to cations, so they compare only between sites with like neighbours, and to about 0.03 electron. In our tests an imbalance of under 0.2 electron followed the gradient poorly."]}, "run_times": {"this_property": ["r²SCAN+rVV10 single point with electric field gradients (14 atoms, 108 k-points): 29 s on 4 vCPUs (Intel Xeon).", "r²SCAN+rVV10 single point (14 atoms, 108 k-points): 36 s on 4 vCPUs (Intel Xeon).", "Together these used 4.3 vCPU-minutes."]}}